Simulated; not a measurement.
{"formula": "V6AuAl", "space_group": "Pm-3", "property": "magnetic ground state among collinear orders", "method": {"name": "r²SCAN", "program": "dft", "known_error": "On metals of V to Ni other than oxides and halides in our tests, it told rightly whether a magnet has a net moment or is an antiferromagnet in 82 of 96, made strong magnets' net moments 14% too large on average, and gave moments to 13 of 22 that have no magnetic order. Its competing phases and elements may have used any of our builds. Put on one zero, their energies agreed within 0.13 meV per atom in nine of ten, but about one magnetic run in fifty ended in another state."}, "notes": ["The moments are spins alone, and a site's is that within a sphere whose radius is about 0.4 of its atom's shortest bond.", "The values with spin–orbit coupling rest on a further run, with no atom moved and the spins started along c. All the others leave it out.", "Plain r²SCAN's moments in the antiferromagnetic metals that we tested were about right where the measured ones are large, but 1 to 2 μB too high where those are about 2 μB or less. Plain r²SCAN also gives moments, small or large, to many metals that have no magnetic order."], "caution": "Some of these results are doubtful; see the notes after them.", "structure": {"cell": {"a": 4.85}, "sites": [["V", "6f", 0.2521, 0, 0.5], ["Au", "1a", 0, 0, 0], ["Al", "1b", 0.5, 0.5, 0.5]], "relaxed_in": "r²SCAN", "starting_structure": "a calculated one from the Open Quantum Materials Database"}, "values": {"magnetic_order": "antiferromagnetic", "kind_of_order_is_decided_in_this_method": true, "net_moment_μB_per_formula_unit": 0.0, "site_moments_μB": {"V": [1.03, -1.03]}, "with_spin_orbit": {"sizes_of_spin_moments_μB": {"V": 1.01}}, "without_it_on_the_same_k_points": {"sizes_of_spin_moments_μB": {"V": 1.02}}, "list_of_orders": [{"order": "the ground state's order (spins opposed in all of the V–V pairs at 2.37 Å, all at 2.44 Å and half at 2.95 Å)", "energy_meV_per_magnetic_atom": -4.9}, {"order": "spins opposed in 2/3 of the V–V pairs at 2.37 Å, 2/3 at 2.44 Å and 1/3 at 2.95 Å (0.3 to 1.0 μB on V)", "energy_meV_per_magnetic_atom": -4.1}, {"order": "spins opposed in 2/3 of the V–V pairs at 2.37 Å, 2/3 at 2.44 Å and half at 2.95 Å (0.3 to 0.9 μB on V)", "energy_meV_per_magnetic_atom": -0.1}, {"order": "parallel spins (0.4 μB on V)", "energy_meV_per_magnetic_atom": 0}]}, "ground_state": {"method": "r²SCAN", "program": "dft", "energy_above_hull_meV_per_atom": 39}, "notes_on_the_results": {"notes": ["By their coarse meshes of k-points, the list's energies can be several meV off.", "Spins are opposed in all of the V–V pairs at 2.41 Å and in all at 2.45 Å. The spins form alternating (111) layers, 1.4 Å apart.", "This is the lowest state found from 11 collinear starts. The list's distances and energies, per V, are from rougher runs with fewer k-points, on the structure relaxed from parallel spins. With the two compared states relaxed and with the full k-points, this state lies 13.1 meV per V below parallel spins. The list leaves out further states, from +5.4 up.", "In its magnetic order, a distortion strains the crystal by up to 1.0% and shifts atoms by up to 0.03 Å, which is averaged out in the structure that is given."]}}